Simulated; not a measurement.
{"formula": "Ra2AuInO4", "space_group": "P4/mmm", "property": "relaxed structure and formation energy", "method": {"name": "r²SCAN", "program": "dft", "known_error": "On oxides and halides in our tests, it missed measured formation enthalpies by 0.07 eV per atom and volumes by 1% on average."}, "notes": ["A learned potential took the relaxation's first steps, and DFT finished it. No distortion of lower symmetry was looked for, except any that an order of spins or orbitals brings, so the crystal may be unstable against one.", "The values with spin–orbit coupling rest on a further run, with no atom moved. All the others leave it out.", "The hull is built from a list of measured and predicted phases of these elements, in the same method. Most of those were relaxed by a learned potential and then loosely by DFT, which in a few left the potential's cell as it was.", "In our tests the cohesive energies of 22 transition metals missed by 0.4 eV per atom on average, and a compound carries its elements' errors in proportion.", "A label such as O1 counts that element's sites, in the structure's order.", "The formation energy is relative to bcc Ra, fcc Au, tetragonal In and O₂ molecules.", "Our list of phases has no other structure of this formula, so none was compared.", "Nearly all the compounds of Ra from which the hull is built are copies of like elements' compounds, so a missing competing phase is likelier than usual.", "Radium has no stable isotope, so this crystal is radioactive.", "The gap of an oxide of Zn, Cd, In or tetravalent Sn in r²SCAN is often half the real one."], "structure": {"cell": {"a": 4.221, "c": 8.567}, "sites": [["Ra", "2g", 0, 0, 0.2691], ["Au", "1c", 0.5, 0.5, 0], ["In", "1d", 0.5, 0.5, 0.5], ["O", "2e", 0, 0.5, 0.5], ["O", "2h", 0.5, 0.5, 0.234]], "relaxed_in": "r²SCAN", "before_relaxation": {"source": "a guess, made by putting other elements into another crystal's structure, with its cell estimated from like compounds, by learned potentials and a fit to DFT's volumes", "space_group": "P4/mmm", "cell": {"a": 4.253, "c": 8.66}, "sites": [["Ra", "2g", 0, 0, 0.2642], ["Au", "1c", 0.5, 0.5, 0], ["In", "1d", 0.5, 0.5, 0.5], ["O", "2e", 0, 0.5, 0.5], ["O", "2h", 0.5, 0.5, 0.232]]}}, "values": {"formation_energy_eV_per_atom": -2.029, "energy_above_hull_meV_per_atom": 0, "cohesive_energy_eV_per_atom": 4.54, "band_gap_eV": 1.83, "gap_is_direct": false, "least_direct_gap_eV": 1.98, "density_g_per_cm3": 9.01, "volume_Å3_per_atom": 19.08, "magnetic_order": "none", "formation_energy_with_spin_orbit_eV_per_atom": -2.026, "band_gap_with_spin_orbit_eV": 1.76, "least_direct_gap_with_spin_orbit_eV": 1.83, "dimensions_of_bonding": 3, "is_polar": false, "nearest_neighbours_Å": {"Au–O": 2.0, "In–O": 2.11, "Ra–O": 2.89}, "neighbours": {"Ra": "8 O (4 at 2.89 and 4 at 3.00 Å)", "Au": "2 O at 2.00 Å (180° apart)", "In": "6 O (4 at 2.11 and 2 at 2.28 Å) [InO₆ octahedron]", "O1": "2 In at 2.11 Å (180° apart) and 4 Ra at 2.89 Å", "O2": "1 Au at 2.00 Å, 1 In at 2.28 Å (Au–O–In 180°) and 4 Ra at 3.00 Å"}, "shortest_distances_of_other_pairs_Å": {"Ra–In": 3.58, "Ra–Au": 3.77, "Ra–Ra": 3.96}, "lowest_mixture_of_other_formulas": [{"formula": "Ra3In4O9", "space_group": "R-3m", "share_of_atoms": 0.5, "formation_energy_eV_per_atom": -2.178, "structure_is_by_analogy": true}, {"formula": "Ra9Au2O12", "space_group": "Pnma", "share_of_atoms": 0.389, "formation_energy_eV_per_atom": -2.202, "structure_is_by_analogy": true}, {"formula": "Au", "share_of_atoms": 0.083}, {"formula": "RaAu2O4", "space_group": "I4_1/a", "share_of_atoms": 0.027, "formation_energy_eV_per_atom": -1.164, "structure_is_by_analogy": true}], "energy_above_that_mixture_meV_per_atom": -51}, "notes_on_the_results": {"notes": ["Through its 8 O, Ra shares faces with 5 Ra and 4 In, and corners with 8 Ra. Through its 6 O, In shares faces with 8 Ra, and corners with 4 In (In–O–In 180°). That count leaves out Au.", "The relaxed crystal is itself among the listed phases, one built by analogy with a form of Ba₂AuInO₄.", "No moments survive from a start with parallel spins.", "The band gap is indirect, from M to Γ. The least direct gap lies at Γ."]}, "run_times": {"relaxation_and_ground_state": ["The learned potential PET-MAD, first guess at the structure, which DFT may not use (8 atoms): 12 s on 4 vCPUs (Intel Xeon).", "r²SCAN single point, 3 runs (8 atoms): from 8 s (75 k-points) to 24 s (64 k-points, spin-polarised) on 4 vCPUs (Intel Xeon), summing to 47 s.", "r²SCAN relaxation (8 atoms, 64 k-points, 9 steps): 93 s on 4 vCPUs (Intel Xeon).", "r²SCAN single point with band energies, 2 runs (8 atoms, 64 k-points): 9 s (bands at 13 k-points) and 16 s (bands at 64 k-points) on 4 vCPUs (Intel Xeon).", "r²SCAN+SOC single point with band energies (8 atoms, 75 k-points, bands at 11 k-points): 59 s on 4 vCPUs (Intel Xeon).", "Together these used 16 vCPU-minutes."]}}